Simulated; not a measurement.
{"formula": "C11H12O6", "space_group": "P-1", "property": "band gap under pressure", "method": {"name": "r²SCAN+rVV10, from cells of slightly less and more volume with the shape and atoms relaxed, at 0 K", "program": "dft", "known_error": "In our tests of r²SCAN on nine mostly stiff crystals without moments, the gap's dE/d ln V was on average 1.0 eV from the measured one and its dE/dP 7 meV per GPa, though a soft crystal's error per GPa can be many times that."}, "notes": ["Its molecules, chains or layers are only weakly bound to one another, so the modulus, and any slope per GPa, is rough.", "The remaining notes are on the crystal's structure and ground state.", "In a crystal of molecules, the gap in r²SCAN+rVV10 was typically 35 to 45% narrower than by G₀W₀ in our tests."], "caution": "The crystal's structure or ground state is in some doubt; see the notes after the results.", "structure": {"cell": {"a": 7.054, "b": 7.66, "c": 10.147, "alpha": 104.91, "beta": 107.08, "gamma": 87.29}, "sites": [["C", "2i", -0.0127, 0.2025, 0.4212], ["C", "2i", 0.0568, 0.7022, 0.4547], ["C", "2i", 0.0494, 0.4101, 0.8162], ["C", "2i", 0.0909, 0.3307, 0.68], ["C", "2i", 0.0913, 0.028, 0.1763], ["C", "2i", 0.1778, 0.1431, 0.4279], ["C", "2i", 0.2855, 0.273, 0.6813], ["C", "2i", 0.3848, 0.6776, 0.5975], ["C", "2i", 0.3273, 0.1815, 0.5578], ["C", "2i", 0.4588, 0.3136, 0.8141], ["C", "2i", 0.4715, 0.1811, 0.9015], ["H", "2i", -0.0394, 0.9492, 0.1662], ["H", "2i", 0.1216, 0.4526, 0.0867], ["H", "2i", 0.1283, 0.83, 0.6787], ["H", "2i", 0.0484, 0.1604, 0.1574], ["H", "2i", 0.167, -0.0442, 0.1001], ["H", "2i", 0.3348, 0.6156, 0.6676], ["H", "2i", 0.412, 0.8223, 0.6445], ["H", "2i", 0.4033, 0.8728, 0.9223], ["H", "2i", 0.4041, 0.6977, 0.2172], ["H", "2i", 0.5202, 0.6155, 0.5807], ["H", "2i", 0.4599, 0.45, 0.881], ["H", "2i", 0.4773, 0.1415, 0.5609], ["O", "2i", 0.1092, 0.4905, 0.1863], ["O", "2i", 0.157, 0.3835, 0.93], ["O", "2i", 0.2409, 0.6437, 0.4597], ["O", "2i", 0.2324, 0.0489, 0.3136], ["O", "2i", 0.3853, 0.0322, 0.8518], ["O", "2i", 0.4089, 0.7686, 0.968]], "relaxed_in": "r²SCAN+rVV10", "starting_structure": "a measured one from the Crystallography Open Database"}, "values": {"gap_slope_with_pressure_meV_per_GPa": -122, "gap_slope_with_log_volume_eV": 1.58, "least_direct_gap_slope_with_log_volume_eV": 1.11, "hydrostatic_bulk_modulus_GPa": 13.0}, "ground_state": {"method": "r²SCAN+rVV10", "program": "dft", "energy_above_hull_meV_per_atom": 210, "band_gap_eV": 3.26, "magnetic_order": "none"}, "notes_on_the_results": {"notes": ["With 2% less and more volume (steps of 0.02 in ln V), and the shape and atoms relaxed, the pressure changes by +0.29 and −0.23 GPa, which is a bulk modulus of 13.0 GPa. Each 1% of volume changes a by 0.42%, b by 0.35% and c by 0.27%, and the angles too.", "The r²SCAN+rVV10 gap changes by −33 meV when squeezed and by +30 meV when stretched, so dE/d ln V is 1.58 eV and dE/dP is −122.2 meV per GPa.", "The least direct gap changes by −23 meV when squeezed and by +22 meV when stretched, so its dE/d ln V is 1.11 eV and its dE/dP is −85.9 meV per GPa.", "The remaining notes are on the crystal's structure and ground state.", "The crystal's relaxation moved far from the starting structure.", "Its volume ends 8% smaller than in the measured structure from which it began. The calculation leaves out thermal and zero-point expansion."]}, "run_times": {"this_property": ["r²SCAN+rVV10 relaxation in a fixed cell, 11 runs (58 atoms, 84 k-points): from 38 s (5 steps) to 2.7 min (10 steps) on 16 vCPUs, summing to 16 min.", "r²SCAN+rVV10 single point with band energies, 3 runs (58 atoms, 24 k-points, bands at 53 k-points): 20 to 26 s each on 16 vCPUs (Intel Xeon), summing to 68 s.", "Together these used 4.7 vCPU-hours."]}}